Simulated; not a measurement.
{"material": "Pnma FeB(210) on Fm-3m Co₂FeAl(100)", "family": "joints between two conductors", "design": {"substrate": "Co2FeAl", "film": "FeB", "fit": 1}, "method": "One abrupt interface between two stoichiometric slabs in vacuum, at 0 K, with the film strained to the substrate. Indices are on the axes of each space group's standard setting. Each crystal was relaxed beforehand in r²SCAN+rVV10 in VASP. The learned potential PET-MAD ranked its faces and endings, and with D3 chose the arrangement, and but for magnetic metals and some other magnets set the film's thinning and inner displacements and each slab's far face, which DFT holds as they are. r²SCAN+rVV10 in our DFT code (PAW, 480 eV, dipole correction) relaxed up to 6 Å on each side of the interface, and the same atoms of each slab alone, for up to three pairs of endings. The values are those of the pair with the highest work of separation less the cost of its two cuts, which is the potential's less what the bare slabs gain in DFT.", "check_against_measurements": {"summary": "The works were compared with published values for 30 pairs. The 6 pairs of solid elements, whose values rest on estimated surface energies, were 0.27 J/m² off (root mean square), but the 24 of a metal on a carbide, nitride or boride, mostly measured as liquid drops and then raised by 28% (the median by which the solid metals' calculated surface energies exceed their liquids' measured surface tensions), were 1.3 J/m² too high on average, and their differences hardly beat predicting none (1.15 against 1.26 J/m²). The work functions of 41 faces, nearly all of elements, were 0.31 eV off, and 0.11 eV too low on average. Works between other compounds, and the distance, are unchecked. About a fifth of the library was added after this comparison: most of its magnets, ordered alloys and semimetals, every crystal of over 24 atoms, and those with Pr, Nd or a noble gas.", "properties": {"work of separation": {"bar": "missed, with an error in a change of 1.18 J/m², against a bar of 0.45 and 1.44 for predicting no change", "least_change_taken_as_resolved": "1.45 J/m²"}, "contact potential": {"bar": "missed, with an error in a change of 0.41 eV, against a bar of 0.30 and 0.82 for predicting no change", "least_change_taken_as_resolved": "0.45 eV"}}}, "warnings": ["r²SCAN often makes a magnetic metal's moments too large, as it may FeB's.", "Only one relative direction of the two magnets' spins was tried, with their net moments parallel.", "Nothing tests how far the two crystals would react in time, or whether this interface could be grown. Other faces, endings or oxygen contents can give very different values."], "substrate": {"formula": "Co2FeAl", "space_group": "Fm-3m", "lattice_lengths_A": [5.644, 5.644, 5.644], "face": "(100)", "cells_in_the_ending": 1, "outer_planes_before_relaxing": "Co₂, FeAl at 1.4 Å, Co₂ at 2.8 Å", "on_the_relaxed_bare_face": "each element's outermost atom lies at a depth of 0.0 Å for Co, 1.5 Å for Al and 1.5 Å for Fe", "bare_work_function_eV": 4.2}, "film": {"formula": "FeB", "space_group": "Pnma", "lattice_lengths_A": [5.477, 2.916, 4.067], "face": "(210)", "cells_in_the_ending": 1, "outer_planes_before_relaxing": "Fe₂B₂, Fe₂B₂ at 0.6 Å, Fe₂B₂ at 2.1 Å, Fe₂B₂ at 2.6 Å", "on_the_relaxed_bare_face": "each element's outermost atom lies at a depth of 0.0 Å for B and 0.3 Å for Fe", "note": "The lattice lengths are the unstrained crystal's, and the bare levels the strained film's.", "bare_work_function_eV": 5.1}, "fit": "1 cell of FeB(210) on 2 of Co₂FeAl(100), with [001] along [011], in 31.9 Å² and 88 atoms; the film is strained by −0.2% and −1.9% in the plane and +1.2% along its normal", "values": {"work_of_separation_J_per_m2": 4.86, "shortest_distance_across_A": 1.89, "contact_potential_eV": 0.9}, "standard_errors": {}, "definitions": {"work_of_separation_J_per_m2": "The energy to part the interface into two relaxed slabs, with the film still strained.", "shortest_distance_across_A": "The shortest distance between an atom of the substrate and one of the film.", "contact_potential_eV": "The film's work function less the substrate's, on the bare faces that join."}, "search": ["the learned potential PET-MAD, with D3's dispersion, relaxed 32 placings of 2 pairs of endings, and has a work of separation of 4.64 J/m² for this one", "Co₂FeAl ends, before relaxing and in one cell of its face, in Co₂, FeAl at 1.4 Å, Co₂ at 2.8 Å", "FeB ends, before relaxing and in one cell of its face, in Fe₂B₂, Fe₂B₂ at 0.6 Å, Fe₂B₂ at 2.1 Å, Fe₂B₂ at 2.6 Å", "the potential has no spin, and was given Ni in place of Co and Cr in place of Fe", "in the search, ferromagnetic Co₂FeAl kept its bulk's structure throughout", "in the search, magnetic FeB kept its bulk's structure throughout"], "other_endings": ["in the same DFT with Co₂FeAl ending in FeAl, Co₂ at 1.4 Å, FeAl at 2.8 Å, which ranks 1.32 J/m² behind: contact potential +1.06 eV and work of separation 3.54 J/m², with a bare work function of 4.04 eV for Co₂FeAl and B–Fe nearest across (its joined cell's furthest atom, of Al, moved 0.19 Å)"], "bonding": "shortest distance across 1.89 Å (B–Co, the film's atom first); contacts within 1.17 times their covalent radii and 0.7 Å of both atoms' shortest: B–Co 18.8 per nm² at 1.89–2.22 Å, Fe–Co 25.1 per nm² at 2.38–2.75 Å", "magnetism": ["bulk FeB is ferromagnetic, with 2.2 µB on Fe and 2.0 µB for each formula unit, which came lowest from 10 collinear starts in VASP's r²SCAN before it was relaxed, by 5 meV for each magnetic atom; longer and non-collinear orders weren't tried, and the real crystal's may differ", "in our DFT code's spheres, which differ from VASP's, its magnetic atoms nearest the interface have 2.1 to 2.4 µB on Fe, against 2.0 to 2.1 µB on Fe at the bare face; inside the slab they have 2.0 µB on Fe", "with spins started as in the bulk, the joined cell has 102.5 µB, and its parts 104.5"], "moments_of_the_structures_atoms_bohr_magnetons": [3.19, -0.08, 1.52, 1.52, 2.94, -0.08, 1.37, 1.37, 2.93, -0.09, 1.34, 1.33, 2.94, -0.08, 1.36, 1.34, 2.95, -0.07, 1.24, 1.52, 3.19, -0.08, 1.52, 1.52, 2.94, -0.08, 1.37, 1.37, 2.93, -0.09, 1.34, 1.33, 2.94, -0.08, 1.36, 1.33, 2.95, -0.07, 1.24, 1.52, -0.14, -0.14, 2.55, 2.55, 2.13, 2.13, -0.06, -0.06, -0.06, -0.06, 2.07, 2.07, 2.08, 2.08, -0.06, -0.06, -0.05, -0.05, 2.06, 2.06, 2.05, 2.05, -0.05, -0.05, -0.05, -0.05, 2.03, 2.03, 2.05, 2.05, -0.06, -0.06, -0.06, -0.06, 2.07, 2.07, 1.98, 1.98, -0.06, -0.06, -0.05, -0.05, 2.09, 2.09, 2.36, 2.36, -0.08, -0.08], "structure": {"cell_A": [[3.991, 0.0, 0.0], [0.0, 7.981, 0.0], [0.0, 0.0, 38.4]], "symbols": "Fe Al Co Co Fe Al Co Co Fe Al Co Co Fe Al Co Co Fe Al Co Co Fe Al Co Co Fe Al Co Co Fe Al Co Co Fe Al Co Co Fe Al Co Co B B Fe Fe Fe Fe B B B B Fe Fe Fe Fe B B B B Fe Fe Fe Fe B B B B Fe Fe Fe Fe B B B B Fe Fe Fe Fe B B B B Fe Fe Fe Fe B B", "substrate_atoms": 40, "positions_from_the_learned_potential_A": [[2.0, 2.0, 6.6], [0.0, 0.0, 6.6], [0.0, 2.0, 8.01], [2.0, 0.0, 8.01], [0.0, 0.0, 9.42], [2.0, 2.0, 9.42], [2.0, 0.0, 10.83], [0.0, 2.0, 10.83], [2.0, 2.0, 12.24], [0.0, 0.0, 12.24], [0.0, 2.0, 13.65], [2.0, 0.0, 13.65], [0.0, 0.0, 15.06], [2.0, 2.0, 15.06], [2.0, 0.0, 16.48], [0.0, 2.0, 16.48], [2.0, 2.0, 17.89], [0.0, 0.0, 17.89], [0.0, 2.0, 19.3], [2.0, 0.0, 19.3], [2.0, 5.99, 6.6], [0.0, 3.99, 6.6], [0.0, 5.99, 8.01], [2.0, 3.99, 8.01], [0.0, 3.99, 9.42], [2.0, 5.99, 9.42], [2.0, 3.99, 10.83], [0.0, 5.99, 10.83], [2.0, 5.99, 12.24], [0.0, 3.99, 12.24], [0.0, 5.99, 13.65], [2.0, 3.99, 13.65], [0.0, 3.99, 15.06], [2.0, 5.99, 15.06], [2.0, 3.99, 16.48], [0.0, 5.99, 16.48], [2.0, 5.99, 17.89], [0.0, 3.99, 17.89], [0.0, 5.99, 19.3], [2.0, 3.99, 19.3], [2.54, 2.49, 31.8], [1.46, 6.48, 31.8], [1.48, 0.62, 31.66], [2.52, 4.61, 31.66], [0.53, 3.02, 31.22], [3.47, 7.01, 31.22], [3.46, 1.16, 31.08], [0.55, 5.15, 31.08], [2.54, 0.37, 29.78], [1.46, 4.36, 29.78], [1.48, 6.48, 29.64], [2.52, 2.49, 29.64], [0.53, 0.9, 29.2], [3.47, 4.89, 29.2], [3.46, 7.02, 29.06], [0.55, 3.03, 29.06], [2.54, 6.23, 27.76], [1.46, 2.24, 27.76], [1.48, 4.36, 27.62], [2.52, 0.37, 27.62], [0.53, 6.76, 27.18], [3.47, 2.77, 27.18], [3.46, 4.9, 27.04], [0.55, 0.91, 27.04], [2.54, 4.11, 25.74], [1.46, 0.12, 25.74], [1.48, 2.24, 25.6], [2.52, 6.23, 25.6], [0.53, 4.64, 25.16], [3.47, 0.65, 25.16], [3.46, 2.78, 25.02], [0.55, 6.77, 25.02], [2.54, 1.99, 23.72], [1.46, 5.98, 23.72], [1.48, 0.12, 23.58], [2.52, 4.11, 23.58], [0.53, 2.52, 23.14], [3.47, 6.51, 23.14], [3.46, 0.66, 23.0], [0.55, 4.65, 23.0], [2.54, 7.85, 21.7], [1.46, 3.86, 21.7], [1.48, 5.98, 21.56], [2.52, 1.99, 21.56], [0.53, 0.4, 21.12], [3.47, 4.39, 21.12], [3.46, 6.52, 20.98], [0.55, 2.53, 20.98]], "relaxed_positions_A": [[2.0, 2.0, 6.6], [0.0, 0.0, 6.6], [0.0, 2.0, 8.01], [2.0, 0.0, 8.01], [0.0, 0.0, 9.42], [2.0, 2.0, 9.42], [2.0, 0.0, 10.83], [0.0, 2.0, 10.83], [2.0, 2.0, 12.24], [0.0, 0.0, 12.24], [0.0, 2.0, 13.65], [2.0, 0.0, 13.65], [0.02, -0.0, 15.06], [1.98, 1.99, 15.06], [2.04, -0.01, 16.49], [-0.03, 2.0, 16.48], [1.93, 1.98, 17.88], [0.09, 0.0, 17.88], [-0.12, 2.01, 19.19], [2.2, -0.07, 19.44], [2.0, 5.99, 6.6], [0.0, 3.99, 6.6], [0.0, 5.99, 8.01], [2.0, 3.99, 8.01], [0.0, 3.99, 9.42], [2.0, 5.99, 9.42], [2.0, 3.99, 10.83], [0.0, 5.99, 10.83], [2.0, 5.99, 12.24], [0.0, 3.99, 12.24], [0.0, 5.99, 13.65], [2.0, 3.99, 13.65], [-0.02, 3.99, 15.06], [2.01, 5.98, 15.06], [1.95, 3.98, 16.49], [0.03, 5.99, 16.48], [2.06, 5.97, 17.88], [-0.09, 3.99, 17.88], [0.12, 6.0, 19.19], [1.79, 3.92, 19.44], [2.54, 2.56, 31.58], [1.46, 6.55, 31.58], [1.47, 0.69, 31.44], [2.52, 4.69, 31.44], [0.52, 3.09, 31.0], [3.47, 7.08, 31.0], [3.45, 1.23, 30.86], [0.54, 5.22, 30.86], [2.54, 0.44, 29.56], [1.46, 4.43, 29.56], [1.47, 6.56, 29.42], [2.52, 2.57, 29.42], [0.52, 0.97, 28.98], [3.47, 4.96, 28.98], [3.45, 7.09, 28.84], [0.54, 3.1, 28.84], [2.54, 6.3, 27.54], [1.46, 2.31, 27.54], [1.47, 4.44, 27.4], [2.52, 0.44, 27.4], [0.52, 6.83, 26.96], [3.47, 2.84, 26.96], [3.45, 4.97, 26.82], [0.54, 0.98, 26.82], [2.54, 4.18, 25.52], [1.46, 0.19, 25.52], [1.47, 2.32, 25.38], [2.52, 6.31, 25.38], [0.53, 4.72, 24.95], [3.46, 0.72, 24.95], [3.46, 2.85, 24.81], [0.53, 6.84, 24.81], [2.52, 2.08, 23.51], [1.47, 6.07, 23.51], [1.45, 0.21, 23.37], [2.54, 4.2, 23.37], [0.53, 2.61, 22.94], [3.46, 6.61, 22.94], [3.43, 0.75, 22.81], [0.56, 4.74, 22.81], [2.47, 7.94, 21.51], [1.52, 3.95, 21.51], [1.45, 6.06, 21.34], [2.54, 2.07, 21.34], [0.47, 0.45, 20.99], [3.52, 4.44, 20.99], [3.36, 6.62, 20.81], [0.63, 2.63, 20.81]], "largest_force_eV_per_A": 0.06}, "run_times": ["structure search with the learned potential PET-MAD and D3 (88 atoms): 124 s on 16 vCPUs (AMD EPYC).", "r²SCAN+rVV10 relaxation of a slab in our DFT code, 5 runs (40 to 88 atoms): 98 to 1,598 s each on 16 vCPUs (AMD EPYC, Intel Xeon).", "r²SCAN+rVV10 single point of a slab in our DFT code, 5 runs (40 to 88 atoms): 42 to 876 s each on 16 vCPUs (AMD EPYC, Intel Xeon)."]}